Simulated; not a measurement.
{"formula": "ZrCoP", "space_group": "P2_1/m", "property": "orbital make-up of the electronic states", "method": {"name": "r²SCAN, with Löwdin's projections of the states", "program": "our DFT code", "known_error": "In our tests on 61 crystals, our DFT code and VASP agreed within 0.05 eV on a centre and 1 point on a share nine times in ten, but another choice of orbitals often changes a share by 10 to 60% of itself, and typically moves a centre by 0.1 eV, or by 0.3 for an early metal's d and 0.7 for a metal's p."}, "notes": ["Our DFT code projects the states on free atoms' orbitals, made orthogonal by Löwdin's method, and our own script averages over energy, so counts and shares are approximate.", "A shell's centre is the mean energy of the middle 80% of its filled states, over all its element's atoms, and its marks are the means around their 10% and 90% points. Its count includes its share of the bonds, so a formally empty shell has one too.", "Energies are from the Fermi level, and states are counted down to −12 eV, or −17 for Zr 4d and P 3p. A shell may have gaps between its marks, so its centre is a mean and needn't be a level. Weight in a distant band can pull a mark far out, and the centre too.", "Densities of states are of both spins, and are converged to about 5%, except beside narrow peaks and in dips. Those at the Fermi level are averaged over about 0.1 eV, so beside a steep edge they take in its tail.", "The rest of the states lies in shells that aren't named, such as most elements' outer s, or in no orbital, as between the atoms. Most metals' empty p shells aren't projected on, so their neighbours' counts and shares take in part of that weight.", "The remaining notes are on the crystal's structure and ground state.", "r²SCAN puts the magnetic metals Cr, Fe and Co too low in energy beside many of their compounds, so one that has been made can seem unstable, most of all where that element is among its competing phases."], "caution": "The crystal's structure or ground state is in some doubt; see the notes after the results.", "values": {"filled_shells": {"Zr 4d": {"electrons_per_atom": 3.3, "centre_eV": -3.25, "lower_mark_eV": -8.2, "upper_mark_eV": -0.8}, "Co 3d": {"electrons_per_atom": 8.0, "centre_eV": -1.98, "lower_mark_eV": -4.2, "upper_mark_eV": -0.8}, "P 3p": {"electrons_per_atom": 3.7, "centre_eV": -5.09, "lower_mark_eV": -6.8, "upper_mark_eV": -2.8}}, "states_at_the_fermi_level_per_eV_per_atom": 0.35, "mean_states_per_eV_per_atom_in_ranges_from_the_fermi_level": {"−1.5 to 0 eV": 0.86, "−0.3 to 0 eV": 0.32, "0 to 0.3 eV": 0.38, "0 to 1.5 eV": 0.59}, "shares_at_the_fermi_level_percent": {"Co 3d": 51, "Zr 4d": 37, "P 3p": 7, "the rest": 5}, "states_at_the_fermi_level_per_eV_per_atom_of_its_element": {"Zr 4d": 0.39, "Co 3d": 0.53, "P 3p": 0.075}}, "structure": {"cell": {"a": 6.236, "b": 3.706, "c": 10.763, "beta": 90.09}, "sites": [["Zr", "2e", 0.0185, 0.25, 0.1228], ["Zr", "2e", 0.1558, 0.25, 0.4234], ["Zr", "2e", 0.5204, 0.25, 0.2057], ["Co", "2e", 0.143, 0.25, 0.7048], ["Co", "2e", 0.5058, 0.25, 0.5893], ["Co", "2e", 0.64, 0.25, 0.9595], ["P", "2e", 0.2748, 0.25, 0.9266], ["P", "2e", 0.7229, 0.25, 0.4137], ["P", "2e", 0.7732, 0.25, 0.7482]], "relaxed_in": "r²SCAN", "starting_structure": "a calculated one from the Alexandria database"}, "ground_state": {"method": "r²SCAN", "program": "our DFT code", "energy_above_hull_meV_per_atom": 39, "magnetic_order": "none"}, "notes_on_the_results": {"notes": ["Within 1.5 eV of the Fermi level the density of states, per eV and atom and averaged over about 0.1 eV, is highest (1.51) at −1.35 eV. It stays above half of that from −2.98 to −0.58 eV, which reaches beyond those 1.5 eV. Within 1.5 eV of the Fermi level it is lowest (0.31) at −0.15 eV.", "The remaining notes are on the crystal's structure and ground state.", "The crystal lies 39 meV per atom above another structure of this formula, one from the Materials Project in space group Pnma."]}, "run_times": {"this_property": ["Our DFT code, r²SCAN single point with density of states (18 atoms, 240 k-points, 1,188-point k-mesh for the density of states): 2.4 min on 16 vCPUs (Intel Xeon)."]}}